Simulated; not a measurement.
{"formula": "Y3Ru2Zn9", "space_group": "Immm", "property": "electric field gradients and quadrupole couplings", "method": {"name": "r²SCAN", "program": "dft", "known_error": "In our tests on 74 crystals, 83 quadrupole couplings of various elements lay typically 10% from the measured ones, and within 25% four times in five, though small ones can be far off."}, "notes": ["The gradients are for atoms at rest. Vzz is the tensor's principal value of largest size. A coupling is the size of eQVzz/h, for the isotope's tabulated quadrupole moment Q (Stone, IAEA, INDC(NDS)-0833, 2021). A site's number counts its element's sites in the structure's order."], "caution": "Some of these results are doubtful; see the notes after them.", "values": {"sites": {"Y1": {"Vzz_1e21_V_per_m2": 3.75, "asymmetry": 0.28}, "Y2": {"Vzz_1e21_V_per_m2": -5.36, "asymmetry": 0.11}, "Ru": {"Vzz_1e21_V_per_m2": -2.04, "asymmetry": 0.12, "isotope": "101Ru", "quadrupole_coupling_size_MHz": 22.7, "highest_NQR_line_MHz": 6.78}, "Zn1": {"Vzz_1e21_V_per_m2": -4.9, "asymmetry": 0.76, "Vzz_axis": "along a", "isotope": "67Zn", "quadrupole_coupling_size_MHz": 14.5, "highest_NQR_line_MHz": 3.98}, "Zn2": {"Vzz_1e21_V_per_m2": -5.55, "asymmetry": 0.72, "Vzz_axis": "along a", "isotope": "67Zn", "quadrupole_coupling_size_MHz": 16.4, "highest_NQR_line_MHz": 4.54}, "Zn3": {"Vzz_1e21_V_per_m2": -4.36, "asymmetry": 0.86, "Vzz_axis": "at 60° to its shortest bond (to Zn)", "isotope": "67Zn", "quadrupole_coupling_size_MHz": 12.9, "highest_NQR_line_MHz": 3.48}}}, "structure": {"cell": {"a": 4.286, "b": 9.044, "c": 12.505}, "sites": [["Y", "2a", 0, 0, 0], ["Y", "4i", 0, 0, 0.3089], ["Ru", "4h", 0, 0.1826, 0.5], ["Zn", "2d", 0.5, 0, 0.5], ["Zn", "8l", 0, 0.2777, 0.1239], ["Zn", "8l", 0, 0.3594, 0.3393]], "relaxed_in": "r²SCAN", "starting_structure": "a calculated one from the Alexandria database"}, "ground_state": {"method": "r²SCAN", "program": "dft", "energy_above_hull_meV_per_atom": 20, "magnetic_order": "none"}, "notes_on_the_results": {"notes": ["At Y1, Y2 and Ru, a coarser mesh of k-points may change the gradient by up to a quarter, or by 0.04 × 10²¹ V/m² where it is small.", "Where the asymmetry is near 1, Vzz's sign and axis say little."]}, "run_times": {"this_property": ["r²SCAN single point with electric field gradients, 2 runs (14 atoms): 14 s (400 k-points) and 20 s (864 k-points) on 16 vCPUs (AMD EPYC)."]}}